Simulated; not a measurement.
{"formula": "RbBiO3", "space_group": "R-3", "property": "refractive index and optical absorption", "method": {"name": "r²SCAN by independent particles, moved to HSE06's gap, without excitons, local fields, phonons or spin–orbit coupling", "program": "dft", "known_error": "In our tests on 54 crystals with direct gaps over 1.2 eV, it missed the refractive index measured below the gap by 3% on average, while Abbe numbers were about a quarter too high, and absorption near the edge was often only half the measured."}, "notes": ["If p, d or f levels of Bi form a band edge, spin–orbit coupling mixes them, which can brighten a weak or forbidden transition, though not one that parity forbids, and can shrink the spread between polarisations.", "The onsets share the error of HSE06's gap. In our tests on 150 semiconductors to which it gave 1 to 4 eV, HSE06 missed the measured gap by 0.3 eV on average, and was up to about 1 eV too narrow in ionic ones.", "The remaining notes are on the crystal's structure and ground state.", "The gap in r²SCAN is typically 20 to 30% too narrow, by our tests."], "values": {"refractive_index_at_long_wavelengths": 1.95, "electronic_permittivity": 3.82, "refractive_index_at_589_nm": 2.06, "refractive_index_at_589_nm_by_polarisation": {"across c": 2.09, "along c": 2.0}, "birefringence_at_long_wavelengths": 0.064, "birefringence_at_589_nm": 0.094, "abbe_number": null, "onset_of_direct_absorption_at_1_per_μm_eV": 2.89, "onset_above_band_gap_eV": 0.35, "onset_of_direct_absorption_at_10_per_μm_eV": 3.24, "direct_absorption_at_589_nm_per_μm": 0, "efficiency_of_an_ideal_solar_cell_0.5_μm_thick_by_direct_absorption_percent": 6.3}, "structure": {"cell": {"a": 5.737, "c": 19.348}, "sites": [["Rb", "6c", 0, 0, 0.1391], ["Bi", "6c", 0, 0, 0.3365], ["O", "18f", 0.0061, 0.4094, 0.9367]], "relaxed_in": "r²SCAN", "starting_structure": "a calculated one from the Open Quantum Materials Database"}, "ground_state": {"method": "r²SCAN", "program": "dft", "energy_above_hull_meV_per_atom": 0, "magnetic_order": "none"}, "notes_on_the_results": {"notes": ["Every transition is moved up by 0.81 eV, which makes the least direct gap 2.68 eV, as in HSE06. The band gap in HSE06 is 2.54 eV, and without phonons nothing is absorbed between the two.", "The transition across r²SCAN's least direct gap, at Γ, is weak: its Kane energy 2|p|²/m is 0.25 eV, as a mean over polarisations (0.37 across c and 0.00 along c). That is summed over the 4 transitions within about 0.03 eV of the lowest. The first transition at that point whose mean Kane energy is 1 eV or more lies 0.37 eV higher.", "Some polarisation reaches 1 per μm at 2.79 eV, and at 3.04 eV all of them do, a spread of 0.25 eV. By axis, it is first reached at 2.79 eV across c and 3.04 eV along c.", "Up to 10 eV, the mean ε₂, smoothed by 0.1 eV, has 5 peaks, of which the lowest in energy and the most prominent are 3.1 at 4.0 eV, 2.2 at 6.0 eV, 3.7 at 7.7 eV and 5.3 at 8.8 eV.", "The mean index rises by 0.1160 from 656 to 486 nm, for an Abbe number of 9.2, which doesn't count, since the crystal absorbs at or near those wavelengths.", "Sunlight (AM1.5G) offers 5.7 mA/cm² above the band gap of 2.54 eV, of which a film 500 nm thick on a mirror, with no reflection at its front, absorbs 3.1 by direct transitions. With only the radiative loss of a perfect absorber with that gap, a film's efficiency would be 6.3%."]}, "run_times": {"this_property": ["HSE06 single point with band energies (10 atoms, 4×4×4 k-mesh, bands at 1 k-point): 13 s on 16 vCPUs (Intel Xeon).", "r²SCAN single point with independent-particle optics (10 atoms, 100 k-points, 79 bands, k·p interpolation between the k-points): 37 s on 4 vCPUs (Intel Xeon).", "r²SCAN single point with independent-particle optics (10 atoms, 100 k-points, 1 k-point for the optics, 17 empty bands): 11 s on 4 vCPUs (Intel Xeon).", "Together these used 6.7 vCPU-minutes."]}}